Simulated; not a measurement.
{"material": "amorphous HfTiO₄ on 4H-SiC", "family": "amorphous insulators on GaN and silicon carbide", "design": {"channel": "4H-SiC", "host": "Hf", "guest": "Ti", "share": 0.5, "nitrogen": 0}, "what": "one periodic stack of amorphous HfTiO₄ and 4H-SiC(0001), with two interfaces", "formula": "Hf16Ti16C120H24O76Si120", "method": "Quenched from the melt with the learned potential PET-MAD, and partly relaxed in r²SCAN with the channel's inner planes held. The barriers use this stack's line-up, HSE06 edges for the channel, and dielectric-dependent PBE0 edges for the vibrating glass. The channel is two mirrored halves, whose backs are capped with hydrogen and face each other across a gap.", "check_against_measurements": {"summary": "Barriers for holes were compared with 18 photoemission values from three groups, mostly of simple oxides on GaN. A change of insulator within one group's values was 0.63 eV off, against 1.03 eV for predicting no change, but among the metal oxides alone it was hardly better than predicting no change. Barriers for electrons failed the same check (1.6 eV off, no better than no change), and oxynitrides, the interface's own dipole and the other properties are unchecked.", "properties": {"barrier for holes": {"bar": "missed, with an error in a change of 0.63 eV, where 0.5 was allowed and predicting no change gives 1.03", "least_change_taken_as_resolved": "0.65 eV"}}, "failed": {"barrier for electrons": "an error in a change of 1.63 eV, against a bar of 0.50 and 1.60 for predicting no change"}}, "known_limit": "Against 12 measured cases on GaN and SiC, ten of this method's conduction edges were within about 0.8 eV, as often high as low. MgO's was about 3 eV too low, and that of an oxide of Al and Ti 1.5 eV too high. So a change in the barrier for electrons between insulators was no better than predicting none.", "caveats": ["By our own rule, a cell is partly crystallised if its cations' strongest Bragg peak is over half a perfect crystal's. Glassy ones have 0.15 to 0.4 of it, and some lie between.", "The hybrid's gaps of these glasses can miss those of real films by about 2 eV either way. Silica's is 9.9 eV against a measured 8.9 (Afanas'ev and Stesmans, 2000), and MgO's barriers on GaN are 2.3 eV for holes and 0.1 for electrons, against a measured 1.2 and 2.8 (Supardan and colleagues, 2019)."], "against_photoemission": "This very pair wasn't compared. In the check's Al₂Hf₂O₇ on 4H-SiC, the insulator's conduction edge over the channel's valence edge is 0.24 eV below one group's measured value, and the barrier for holes is 1.01 eV above one group's measured value. In the check's HfO₂ on 4H-SiC, the insulator's conduction edge over the channel's valence edge is 0.23 eV above one group's measured value, and the barrier for holes is 0.57 eV above one group's measured value. This design may miss by another amount.", "quench_ps": 13.8, "partly_crystallised": false, "strongest_bragg_peak_of_the_cations": 0.252, "barriers_ev": {"electrons": 0.187, "holes": 1.808}, "r2scan_gap_at_one_k_point_ev": 1.983, "largest_force_left_ev_angstrom": 0.079, "structure_from_learned_potential": {"lattice_angstrom": [[9.228, 5.328, 0.0], [-9.228, 5.328, 0.0], [0.0, 0.0, 45.882]], "sites_fractional": [["Si", 0.9986, 0.5024, 0.5974], ["Si", 0.1709, 0.8367, 0.5994], ["Si", 0.0017, 0.0034, 0.5979], ["Si", 0.1667, 0.333, 0.5961], ["Si", 0.3319, 0.6662, 0.5954], ["Si", 0.3325, 0.1667, 0.5974], ["Si", 0.4981, 0.5011, 0.5958], ["Si", 0.661, 0.8309, 0.5957], ["Si", 0.5017, 0.0023, 0.5969], ["Si", 0.6619, 0.335, 0.5978], ["Si", 0.8283, 0.6712, 0.5988], ["Si", 0.8273, 0.1603, 0.5992], ["C", 0.1652, 0.6686, 0.5838], ["C", 0.3341, 0.0017, 0.5838], ["C", 0.1671, 0.1669, 0.5831], ["C", 0.3315, 0.4995, 0.5822], ["C", 0.4976, 0.8349, 0.5826], ["C", 0.4965, 0.3333, 0.5832], ["C", 0.6639, 0.6667, 0.5825], ["C", 0.8321, 0.9982, 0.584], ["C", 0.6673, 0.1696, 0.5841], ["C", 0.8308, 0.503, 0.585], ["C", 0.0011, 0.8344, 0.5856], ["C", 0.9961, 0.3313, 0.5852], ["Si", 0.1662, 0.6674, 0.5426], ["Si", 0.3333, 0.0002, 0.5427], ["Si", 0.167, 0.1666, 0.5423], ["Si", 0.3331, 0.4996, 0.5418], ["Si", 0.4995, 0.8338, 0.5419], ["Si", 0.4991, 0.3329, 0.5423], ["Si", 0.6665, 0.6666, 0.542], ["Si", 0.8334, 0.9998, 0.5427], ["Si", 0.667, 0.1674, 0.5428], ["Si", 0.8327, 0.5008, 0.5431], ["Si", 0.0003, 0.8334, 0.5434], ["Si", 0.9987, 0.3326, 0.5431], ["C", 0.1667, 0.5, 0.5288], ["C", 0.3333, 0.8333, 0.5288], ["C", 0.1667, 1.0, 0.5288], ["C", 0.3333, 0.3333, 0.5288], ["C", 0.5, 0.6667, 0.5288], ["C", 0.5, 0.1667, 0.5288], ["C", 0.6667, 0.5, 0.5288], ["C", 0.8333, 0.8333, 0.5288], ["C", 0.6667, 1.0, 0.5288], ["C", 0.8333, 0.3333, 0.5288], ["C", 0.0, 0.6667, 0.5288], ["C", 0.0, 0.1667, 0.5288], ["Si", 0.1667, 0.5, 0.4875], ["Si", 0.3333, 0.8333, 0.4875], ["Si", 0.1667, 1.0, 0.4875], ["Si", 0.3333, 0.3333, 0.4875], ["Si", 0.5, 0.6667, 0.4875], ["Si", 0.5, 0.1667, 0.4875], ["Si", 0.6667, 0.5, 0.4875], ["Si", 0.8333, 0.8333, 0.4875], ["Si", 0.6667, 1.0, 0.4875], ["Si", 0.8333, 0.3333, 0.4875], ["Si", 0.0, 0.6667, 0.4875], ["Si", 0.0, 0.1667, 0.4875], ["C", 0.1667, 0.6667, 0.4738], ["C", 0.3333, 0.0, 0.4738], ["C", 0.1667, 0.1667, 0.4738], ["C", 0.3333, 0.5, 0.4738], ["C", 0.5, 0.8333, 0.4738], ["C", 0.5, 0.3333, 0.4738], ["C", 0.6667, 0.6667, 0.4738], ["C", 0.8333, 0.0, 0.4738], ["C", 0.6667, 0.1667, 0.4738], ["C", 0.8333, 0.5, 0.4738], ["C", 0.0, 0.8333, 0.4738], ["C", 0.0, 0.3333, 0.4738], ["Si", 0.1667, 0.6667, 0.4326], ["Si", 0.3333, 0.0, 0.4326], ["Si", 0.1667, 0.1667, 0.4326], ["Si", 0.3333, 0.5, 0.4326], ["Si", 0.5, 0.8333, 0.4326], ["Si", 0.5, 0.3333, 0.4326], ["Si", 0.6667, 0.6667, 0.4326], ["Si", 0.8333, 0.0, 0.4326], ["Si", 0.6667, 0.1667, 0.4326], ["Si", 0.8333, 0.5, 0.4326], ["Si", 0.0, 0.8333, 0.4326], ["Si", 0.0, 0.3333, 0.4326], ["C", 1.0, 0.5, 0.419], ["C", 0.1667, 0.8333, 0.419], ["C", 0.0, 0.0, 0.419], ["C", 0.1667, 0.3333, 0.419], ["C", 0.3333, 0.6667, 0.419], ["C", 0.3333, 0.1667, 0.419], ["C", 0.5, 0.5, 0.419], ["C", 0.6667, 0.8333, 0.419], ["C", 0.5, 1.0, 0.419], ["C", 0.6667, 0.3333, 0.419], ["C", 0.8333, 0.6667, 0.419], ["C", 0.8333, 0.1667, 0.419], ["Si", 1.0, 0.5, 0.3778], ["Si", 0.1667, 0.8333, 0.3778], ["Si", 0.0, 0.0, 0.3778], ["Si", 0.1667, 0.3333, 0.3778], ["Si", 0.3333, 0.6667, 0.3778], ["Si", 0.3333, 0.1667, 0.3778], ["Si", 0.5, 0.5, 0.3778], ["Si", 0.6667, 0.8333, 0.3778], ["Si", 0.5, 1.0, 0.3778], ["Si", 0.6667, 0.3333, 0.3778], ["Si", 0.8333, 0.6667, 0.3778], ["Si", 0.8333, 0.1667, 0.3778], ["C", 0.1667, 0.6667, 0.364], ["C", 0.3333, 0.0, 0.364], ["C", 0.1667, 0.1667, 0.364], ["C", 0.3333, 0.5, 0.364], ["C", 0.5, 0.8333, 0.364], ["C", 0.5, 0.3333, 0.364], ["C", 0.6667, 0.6667, 0.364], ["C", 0.8333, 0.0, 0.364], ["C", 0.6667, 0.1667, 0.364], ["C", 0.8333, 0.5, 0.364], ["C", 0.0, 0.8333, 0.364], ["C", 0.0, 0.3333, 0.364], ["H", 0.1667, 0.6667, 0.3407], ["H", 0.3333, 0.0, 0.3407], ["H", 0.1667, 0.1667, 0.3407], ["H", 0.3333, 0.5, 0.3407], ["H", 0.5, 0.8333, 0.3407], ["H", 0.5, 0.3333, 0.3407], ["H", 0.6667, 0.6667, 0.3407], ["H", 0.8333, 0.0, 0.3407], ["H", 0.6667, 0.1667, 0.3407], ["H", 0.8333, 0.5, 0.3407], ["H", 0.0, 0.8333, 0.3407], ["H", 0.0, 0.3333, 0.3407], ["Si", 0.0019, 0.5051, 0.9985], ["Si", 0.167, 0.8352, 0.9991], ["Si", 0.9992, 0.0028, 0.0071], ["Si", 0.1639, 0.3384, 0.9994], ["Si", 0.3337, 0.6702, 0.0013], ["Si", 0.3339, 0.1763, 0.9965], ["Si", 0.4998, 0.502, 0.0001], ["Si", 0.6563, 0.8281, 0.9983], ["Si", 0.5002, 0.0012, 0.9998], ["Si", 0.6677, 0.3371, 0.9998], ["Si", 0.8324, 0.6746, 0.0019], ["Si", 0.8345, 0.1756, 0.9968], ["C", 0.1652, 0.6691, 0.0138], ["C", 0.3327, 0.006, 0.0115], ["C", 0.1661, 0.171, 0.0131], ["C", 0.3324, 0.5001, 0.0138], ["C", 0.4994, 0.8366, 0.0149], ["C", 0.5, 0.3353, 0.0133], ["C", 0.6632, 0.6685, 0.0145], ["C", 0.8296, 0.0018, 0.0106], ["C", 0.6684, 0.1701, 0.0129], ["C", 0.835, 0.5052, 0.0132], ["C", 0.0022, 0.8378, 0.0147], ["C", 0.9982, 0.3366, 0.013], ["Si", 0.1663, 0.6669, 0.0547], ["Si", 0.3337, 0.0015, 0.0538], ["Si", 0.1677, 0.168, 0.0552], ["Si", 0.3333, 0.5, 0.0548], ["Si", 0.4998, 0.8336, 0.0551], ["Si", 0.5001, 0.3333, 0.0545], ["Si", 0.665, 0.6664, 0.0551], ["Si", 0.8316, 0.0005, 0.0546], ["Si", 0.6673, 0.1676, 0.0543], ["Si", 0.8336, 0.5003, 0.0546], ["Si", 0.0008, 0.8337, 0.0559], ["Si", 0.9993, 0.3343, 0.0543], ["C", 0.1667, 0.5, 0.0685], ["C", 0.3333, 0.8333, 0.0685], ["C", 0.1667, 1.0, 0.0685], ["C", 0.3333, 0.3333, 0.0685], ["C", 0.5, 0.6667, 0.0685], ["C", 0.5, 0.1667, 0.0685], ["C", 0.6667, 0.5, 0.0685], ["C", 0.8333, 0.8333, 0.0685], ["C", 0.6667, 1.0, 0.0685], ["C", 0.8333, 0.3333, 0.0685], ["C", 0.0, 0.6667, 0.0685], ["C", 0.0, 0.1667, 0.0685], ["Si", 0.1667, 0.5, 0.1098], ["Si", 0.3333, 0.8333, 0.1098], ["Si", 0.1667, 1.0, 0.1098], ["Si", 0.3333, 0.3333, 0.1098], ["Si", 0.5, 0.6667, 0.1098], ["Si", 0.5, 0.1667, 0.1098], ["Si", 0.6667, 0.5, 0.1098], ["Si", 0.8333, 0.8333, 0.1098], ["Si", 0.6667, 1.0, 0.1098], ["Si", 0.8333, 0.3333, 0.1098], ["Si", 0.0, 0.6667, 0.1098], ["Si", 0.0, 0.1667, 0.1098], ["C", 0.1667, 0.6667, 0.1235], ["C", 0.3333, 0.0, 0.1235], ["C", 0.1667, 0.1667, 0.1235], ["C", 0.3333, 0.5, 0.1235], ["C", 0.5, 0.8333, 0.1235], ["C", 0.5, 0.3333, 0.1235], ["C", 0.6667, 0.6667, 0.1235], ["C", 0.8333, 0.0, 0.1235], ["C", 0.6667, 0.1667, 0.1235], ["C", 0.8333, 0.5, 0.1235], ["C", 0.0, 0.8333, 0.1235], ["C", 0.0, 0.3333, 0.1235], ["Si", 0.1667, 0.6667, 0.1646], ["Si", 0.3333, 0.0, 0.1646], ["Si", 0.1667, 0.1667, 0.1646], ["Si", 0.3333, 0.5, 0.1646], ["Si", 0.5, 0.8333, 0.1646], ["Si", 0.5, 0.3333, 0.1646], ["Si", 0.6667, 0.6667, 0.1646], ["Si", 0.8333, 0.0, 0.1646], ["Si", 0.6667, 0.1667, 0.1646], ["Si", 0.8333, 0.5, 0.1646], ["Si", 0.0, 0.8333, 0.1646], ["Si", 0.0, 0.3333, 0.1646], ["C", 1.0, 0.5, 0.1782], ["C", 0.1667, 0.8333, 0.1782], ["C", 0.0, 0.0, 0.1782], ["C", 0.1667, 0.3333, 0.1782], ["C", 0.3333, 0.6667, 0.1782], ["C", 0.3333, 0.1667, 0.1782], ["C", 0.5, 0.5, 0.1782], ["C", 0.6667, 0.8333, 0.1782], ["C", 0.5, 1.0, 0.1782], ["C", 0.6667, 0.3333, 0.1782], ["C", 0.8333, 0.6667, 0.1782], ["C", 0.8333, 0.1667, 0.1782], ["Si", 1.0, 0.5, 0.2195], ["Si", 0.1667, 0.8333, 0.2195], ["Si", 0.0, 0.0, 0.2195], ["Si", 0.1667, 0.3333, 0.2195], ["Si", 0.3333, 0.6667, 0.2195], ["Si", 0.3333, 0.1667, 0.2195], ["Si", 0.5, 0.5, 0.2195], ["Si", 0.6667, 0.8333, 0.2195], ["Si", 0.5, 1.0, 0.2195], ["Si", 0.6667, 0.3333, 0.2195], ["Si", 0.8333, 0.6667, 0.2195], ["Si", 0.8333, 0.1667, 0.2195], ["C", 0.1667, 0.6667, 0.2333], ["C", 0.3333, 0.0, 0.2333], ["C", 0.1667, 0.1667, 0.2333], ["C", 0.3333, 0.5, 0.2333], ["C", 0.5, 0.8333, 0.2333], ["C", 0.5, 0.3333, 0.2333], ["C", 0.6667, 0.6667, 0.2333], ["C", 0.8333, 0.0, 0.2333], ["C", 0.6667, 0.1667, 0.2333], ["C", 0.8333, 0.5, 0.2333], ["C", 0.0, 0.8333, 0.2333], ["C", 0.0, 0.3333, 0.2333], ["H", 0.1667, 0.6667, 0.2566], ["H", 0.3333, 0.0, 0.2566], ["H", 0.1667, 0.1667, 0.2566], ["H", 0.3333, 0.5, 0.2566], ["H", 0.5, 0.8333, 0.2566], ["H", 0.5, 0.3333, 0.2566], ["H", 0.6667, 0.6667, 0.2566], ["H", 0.8333, 0.0, 0.2566], ["H", 0.6667, 0.1667, 0.2566], ["H", 0.8333, 0.5, 0.2566], ["H", 0.0, 0.8333, 0.2566], ["H", 0.0, 0.3333, 0.2566], ["O", 0.3044, 0.7597, 0.9175], ["O", 0.7223, 0.9013, 0.759], ["O", 0.5383, 0.6923, 0.791], ["Hf", 0.7021, 0.7028, 0.7632], ["Ti", 0.1468, 0.1655, 0.6599], ["Ti", 0.5055, 0.3343, 0.6601], ["O", 0.6578, 0.5178, 0.6799], ["O", 0.5463, 0.5641, 0.7353], ["Hf", 0.8841, 0.6423, 0.8136], ["Hf", 0.8532, 0.0916, 0.7785], ["Ti", 0.6893, 0.9954, 0.6637], ["O", 0.5739, 0.2447, 0.7907], ["O", 0.0066, 0.5033, 0.9624], ["O", 0.1441, 0.0391, 0.6913], ["O", 0.4776, 0.1846, 0.681], ["O", 0.3557, 0.0702, 0.8572], ["O", 0.4173, 0.5921, 0.9164], ["O", 0.3301, 0.6492, 0.6305], ["O", 0.7449, 0.1173, 0.693], ["Ti", 0.388, 0.5192, 0.7163], ["Ti", 0.3221, 0.5092, 0.6548], ["O", 0.4904, 0.9403, 0.7502], ["O", 0.8057, 0.6885, 0.6337], ["Hf", 0.3569, 0.5373, 0.812], ["Hf", 0.2517, 0.5887, 0.8894], ["Hf", 0.0741, 0.8448, 0.7191], ["O", 0.5099, 0.0033, 0.6327], ["O", 0.3388, 0.6731, 0.9667], ["O", 0.6798, 0.0199, 0.8047], ["O", 0.8379, 0.1926, 0.9608], ["O", 0.4936, 0.1354, 0.9127], ["O", 0.136, 0.7622, 0.7521], ["Ti", 0.4011, 0.8395, 0.7187], ["Ti", 0.3243, 0.0918, 0.8971], ["Hf", 0.0984, 0.7384, 0.9249], ["O", 0.1816, 0.3339, 0.6319], ["O", 0.8017, 0.2439, 0.7648], ["O", 0.9307, 0.512, 0.7883], ["Ti", 0.0348, 0.5424, 0.6711], ["Hf", 0.3188, 0.3717, 0.9344], ["O", 0.5109, 0.9977, 0.9648], ["O", 0.6311, 0.8109, 0.9637], ["O", 0.1463, 0.8225, 0.9644], ["O", 0.1986, 0.8528, 0.6348], ["O", 0.3368, 0.3449, 0.675], ["O", 0.025, 0.1132, 0.7992], ["O", 0.2961, 0.242, 0.9021], ["O", 0.8116, 0.3014, 0.9101], ["O", 0.8735, 0.6136, 0.9167], ["Ti", 0.5399, 0.8759, 0.7848], ["O", 0.6023, 0.4453, 0.9058], ["O", 0.7516, 0.8662, 0.6789], ["O", 0.2564, 0.337, 0.7314], ["O", 0.2144, 0.7253, 0.863], ["O", 0.8058, 0.129, 0.6343], ["O", 0.2633, 0.8762, 0.7011], ["Hf", 0.4573, 0.2407, 0.8251], ["O", 0.6032, 0.9324, 0.915], ["O", 0.4773, 0.6225, 0.6801], ["O", 0.9883, 0.6771, 0.688], ["O", 0.3255, 0.2091, 0.9623], ["Ti", 0.6705, 0.702, 0.6584], ["O", 0.5066, 0.4998, 0.9638], ["O", 0.1606, 0.9216, 0.9048], ["Hf", 0.6456, 0.1149, 0.932], ["O", 0.6397, 0.8197, 0.6312], ["O", 0.8487, 0.702, 0.7297], ["O", 0.1583, 0.34, 0.964], ["Ti", 0.4738, 0.7685, 0.9365], ["O", 0.2002, 0.5191, 0.7859], ["O", 0.7251, 0.386, 0.732], ["O", 0.1879, 0.5171, 0.6795], ["O", 0.6374, 0.3373, 0.6328], ["O", 0.3418, 0.6551, 0.7304], ["Hf", 0.6987, 0.5243, 0.9431], ["O", 0.3881, 0.373, 0.8143], ["O", 0.0495, 0.5373, 0.9053], ["O", 0.7036, 0.534, 0.7862], ["O", 0.8507, 0.5998, 0.854], ["O", 0.4966, 0.5063, 0.6319], ["O", 0.0291, 0.4733, 0.7318], ["O", 0.9525, 0.1648, 0.7379], ["Hf", 0.854, 0.277, 0.7211], ["O", 0.6258, 0.3232, 0.8517], ["O", 0.3338, 0.1635, 0.6343], ["O", 0.0232, 0.0315, 0.6332], ["Hf", 0.0946, 0.98, 0.79], ["O", 0.0488, 0.2114, 0.6852], ["Ti", 0.9931, 0.3799, 0.931], ["Ti", 0.1095, 0.1673, 0.7203], ["Hf", 0.3622, 0.9863, 0.6625], ["O", 0.0874, 0.8074, 0.8154], ["O", 0.294, 0.0587, 0.8041], ["Hf", 0.758, 0.4415, 0.8834], ["O", 0.6741, 0.3467, 0.9638], ["O", 0.8772, 0.809, 0.7919], ["O", 0.1461, 0.3785, 0.9115], ["O", 0.0905, 0.0066, 0.7464], ["O", 0.0037, 0.5154, 0.633], ["O", 0.8323, 0.6956, 0.9674], ["O", 0.3235, 0.5502, 0.8523], ["Hf", 0.2762, 0.876, 0.8352], ["Ti", 0.7278, 0.3734, 0.773], ["O", 0.384, 0.8168, 0.8086], ["Ti", 0.0994, 0.5775, 0.7637], ["Ti", 0.797, 0.5391, 0.7046], ["O", 0.8606, 0.4079, 0.6856], ["O", 0.4916, 0.9039, 0.6826]]}, "structure_after_r2scan": {"lattice_angstrom": [[9.228, 5.328, 0.0], [-9.228, 5.328, 0.0], [0.0, 0.0, 45.882]], "sites_fractional": [["Si", 0.9994, 0.4994, 0.5966], ["Si", 0.1726, 0.8347, 0.5996], ["Si", 0.0026, 0.0008, 0.5975], ["Si", 0.1688, 0.3311, 0.5966], ["Si", 0.3334, 0.6639, 0.5958], ["Si", 0.3341, 0.1659, 0.597], ["Si", 0.5006, 0.4997, 0.5958], ["Si", 0.6628, 0.8291, 0.5959], ["Si", 0.502, 0.0006, 0.5971], ["Si", 0.6643, 0.3325, 0.5972], ["Si", 0.8306, 0.6684, 0.5984], ["Si", 0.8287, 0.1583, 0.5992], ["C", 0.1668, 0.6667, 0.5839], ["C", 0.3348, 0.0003, 0.5839], ["C", 0.1678, 0.1654, 0.5831], ["C", 0.3331, 0.4979, 0.5825], ["C", 0.4988, 0.8331, 0.583], ["C", 0.4987, 0.3322, 0.5831], ["C", 0.666, 0.6655, 0.5826], ["C", 0.8333, 0.9965, 0.584], ["C", 0.6684, 0.1671, 0.584], ["C", 0.8323, 0.5008, 0.5845], ["C", 0.0027, 0.8326, 0.5855], ["C", 0.9981, 0.3292, 0.5853], ["Si", 0.1667, 0.6672, 0.5426], ["Si", 0.3334, 0.9999, 0.5427], ["Si", 0.1671, 0.1664, 0.5422], ["Si", 0.3332, 0.4993, 0.5419], ["Si", 0.4996, 0.8333, 0.5422], ["Si", 0.4994, 0.3328, 0.5422], ["Si", 0.6667, 0.6664, 0.542], ["Si", 0.8334, 0.9994, 0.5427], ["Si", 0.6672, 0.1668, 0.5428], ["Si", 0.8329, 0.5003, 0.5428], ["Si", 0.0007, 0.833, 0.5433], ["Si", 0.9991, 0.3319, 0.543], ["C", 0.1667, 0.5, 0.5288], ["C", 0.3333, 0.8333, 0.5288], ["C", 0.1667, 1.0, 0.5288], ["C", 0.3333, 0.3333, 0.5288], ["C", 0.5, 0.6667, 0.5288], ["C", 0.5, 0.1667, 0.5288], ["C", 0.6667, 0.5, 0.5288], ["C", 0.8333, 0.8333, 0.5288], ["C", 0.6667, 1.0, 0.5288], ["C", 0.8333, 0.3333, 0.5288], ["C", 0.0, 0.6667, 0.5288], ["C", 0.0, 0.1667, 0.5288], ["Si", 0.1667, 0.5, 0.4875], ["Si", 0.3333, 0.8333, 0.4875], ["Si", 0.1667, 1.0, 0.4875], ["Si", 0.3333, 0.3333, 0.4875], ["Si", 0.5, 0.6667, 0.4875], ["Si", 0.5, 0.1667, 0.4875], ["Si", 0.6667, 0.5, 0.4875], ["Si", 0.8333, 0.8333, 0.4875], ["Si", 0.6667, 1.0, 0.4875], ["Si", 0.8333, 0.3333, 0.4875], ["Si", 0.0, 0.6667, 0.4875], ["Si", 0.0, 0.1667, 0.4875], ["C", 0.1667, 0.6667, 0.4738], ["C", 0.3333, 0.0, 0.4738], ["C", 0.1667, 0.1667, 0.4738], ["C", 0.3333, 0.5, 0.4738], ["C", 0.5, 0.8333, 0.4738], ["C", 0.5, 0.3333, 0.4738], ["C", 0.6667, 0.6667, 0.4738], ["C", 0.8333, 0.0, 0.4738], ["C", 0.6667, 0.1667, 0.4738], ["C", 0.8333, 0.5, 0.4738], ["C", 0.0, 0.8333, 0.4738], ["C", 0.0, 0.3333, 0.4738], ["Si", 0.1667, 0.6667, 0.4326], ["Si", 0.3333, 0.0, 0.4326], ["Si", 0.1667, 0.1667, 0.4326], ["Si", 0.3333, 0.5, 0.4326], ["Si", 0.5, 0.8333, 0.4326], ["Si", 0.5, 0.3333, 0.4326], ["Si", 0.6667, 0.6667, 0.4326], ["Si", 0.8333, 0.0, 0.4326], ["Si", 0.6667, 0.1667, 0.4326], ["Si", 0.8333, 0.5, 0.4326], ["Si", 0.0, 0.8333, 0.4326], ["Si", 0.0, 0.3333, 0.4326], ["C", 1.0, 0.5, 0.419], ["C", 0.1667, 0.8333, 0.419], ["C", 0.0, 0.0, 0.419], ["C", 0.1667, 0.3333, 0.419], ["C", 0.3333, 0.6667, 0.419], ["C", 0.3333, 0.1667, 0.419], ["C", 0.5, 0.5, 0.419], ["C", 0.6667, 0.8333, 0.419], ["C", 0.5, 1.0, 0.419], ["C", 0.6667, 0.3333, 0.419], ["C", 0.8333, 0.6667, 0.419], ["C", 0.8333, 0.1667, 0.419], ["Si", 1.0, 0.5, 0.3778], ["Si", 0.1667, 0.8333, 0.3778], ["Si", 0.0, 0.0, 0.3778], ["Si", 0.1667, 0.3333, 0.3778], ["Si", 0.3333, 0.6667, 0.3778], ["Si", 0.3333, 0.1667, 0.3778], ["Si", 0.5, 0.5, 0.3778], ["Si", 0.6667, 0.8333, 0.3778], ["Si", 0.5, 1.0, 0.3778], ["Si", 0.6667, 0.3333, 0.3778], ["Si", 0.8333, 0.6667, 0.3778], ["Si", 0.8333, 0.1667, 0.3778], ["C", 0.1667, 0.6667, 0.364], ["C", 0.3333, 0.0, 0.364], ["C", 0.1667, 0.1667, 0.364], ["C", 0.3333, 0.5, 0.364], ["C", 0.5, 0.8333, 0.364], ["C", 0.5, 0.3333, 0.364], ["C", 0.6667, 0.6667, 0.364], ["C", 0.8333, 0.0, 0.364], ["C", 0.6667, 0.1667, 0.364], ["C", 0.8333, 0.5, 0.364], ["C", 0.0, 0.8333, 0.364], ["C", 0.0, 0.3333, 0.364], ["H", 0.1667, 0.6667, 0.3407], ["H", 0.3333, 0.0, 0.3407], ["H", 0.1667, 0.1667, 0.3407], ["H", 0.3333, 0.5, 0.3407], ["H", 0.5, 0.8333, 0.3407], ["H", 0.5, 0.3333, 0.3407], ["H", 0.6667, 0.6667, 0.3407], ["H", 0.8333, 0.0, 0.3407], ["H", 0.6667, 0.1667, 0.3407], ["H", 0.8333, 0.5, 0.3407], ["H", 0.0, 0.8333, 0.3407], ["H", 0.0, 0.3333, 0.3407], ["Si", 0.0027, 0.5021, 0.9987], ["Si", 0.167, 0.8317, 0.9993], ["Si", 0.9995, 0.0003, 0.0068], ["Si", 0.1644, 0.3357, 0.9996], ["Si", 0.3344, 0.6678, 0.0014], ["Si", 0.3335, 0.1717, 0.9975], ["Si", 0.4994, 0.4985, 0.0002], ["Si", 0.6569, 0.8256, 0.9988], ["Si", 0.5006, 0.9997, 0.0], ["Si", 0.668, 0.335, 0.9999], ["Si", 0.8328, 0.6721, 0.0016], ["Si", 0.8345, 0.1716, 0.9976], ["C", 0.1661, 0.6665, 0.0139], ["C", 0.3326, 0.0026, 0.0118], ["C", 0.166, 0.1685, 0.0133], ["C", 0.3328, 0.4981, 0.0138], ["C", 0.4995, 0.8348, 0.0149], ["C", 0.5001, 0.3326, 0.0136], ["C", 0.6638, 0.6659, 0.0145], ["C", 0.8298, 0.9992, 0.0111], ["C", 0.6685, 0.1683, 0.0131], ["C", 0.8359, 0.5032, 0.0132], ["C", 0.0023, 0.8355, 0.0146], ["C", 0.9987, 0.3341, 0.0131], ["Si", 0.1665, 0.6664, 0.0547], ["Si", 0.3336, 0.0007, 0.0539], ["Si", 0.1673, 0.1674, 0.0552], ["Si", 0.3332, 0.4996, 0.0547], ["Si", 0.4997, 0.8332, 0.055], ["Si", 0.5001, 0.3328, 0.0545], ["Si", 0.6649, 0.6657, 0.055], ["Si", 0.8318, 0.9998, 0.0547], ["Si", 0.6674, 0.1674, 0.0543], ["Si", 0.8338, 0.5001, 0.0545], ["Si", 0.0008, 0.8333, 0.0558], ["Si", 0.9995, 0.3339, 0.0544], ["C", 0.1667, 0.5, 0.0685], ["C", 0.3333, 0.8333, 0.0685], ["C", 0.1667, 1.0, 0.0685], ["C", 0.3333, 0.3333, 0.0685], ["C", 0.5, 0.6667, 0.0685], ["C", 0.5, 0.1667, 0.0685], ["C", 0.6667, 0.5, 0.0685], ["C", 0.8333, 0.8333, 0.0685], ["C", 0.6667, 1.0, 0.0685], ["C", 0.8333, 0.3333, 0.0685], ["C", 0.0, 0.6667, 0.0685], ["C", 0.0, 0.1667, 0.0685], ["Si", 0.1667, 0.5, 0.1098], ["Si", 0.3333, 0.8333, 0.1098], ["Si", 0.1667, 1.0, 0.1098], ["Si", 0.3333, 0.3333, 0.1098], ["Si", 0.5, 0.6667, 0.1098], ["Si", 0.5, 0.1667, 0.1098], ["Si", 0.6667, 0.5, 0.1098], ["Si", 0.8333, 0.8333, 0.1098], ["Si", 0.6667, 1.0, 0.1098], ["Si", 0.8333, 0.3333, 0.1098], ["Si", 0.0, 0.6667, 0.1098], ["Si", 0.0, 0.1667, 0.1098], ["C", 0.1667, 0.6667, 0.1235], ["C", 0.3333, 0.0, 0.1235], ["C", 0.1667, 0.1667, 0.1235], ["C", 0.3333, 0.5, 0.1235], ["C", 0.5, 0.8333, 0.1235], ["C", 0.5, 0.3333, 0.1235], ["C", 0.6667, 0.6667, 0.1235], ["C", 0.8333, 0.0, 0.1235], ["C", 0.6667, 0.1667, 0.1235], ["C", 0.8333, 0.5, 0.1235], ["C", 0.0, 0.8333, 0.1235], ["C", 0.0, 0.3333, 0.1235], ["Si", 0.1667, 0.6667, 0.1646], ["Si", 0.3333, 0.0, 0.1646], ["Si", 0.1667, 0.1667, 0.1646], ["Si", 0.3333, 0.5, 0.1646], ["Si", 0.5, 0.8333, 0.1646], ["Si", 0.5, 0.3333, 0.1646], ["Si", 0.6667, 0.6667, 0.1646], ["Si", 0.8333, 0.0, 0.1646], ["Si", 0.6667, 0.1667, 0.1646], ["Si", 0.8333, 0.5, 0.1646], ["Si", 0.0, 0.8333, 0.1646], ["Si", 0.0, 0.3333, 0.1646], ["C", 1.0, 0.5, 0.1782], ["C", 0.1667, 0.8333, 0.1782], ["C", 0.0, 0.0, 0.1782], ["C", 0.1667, 0.3333, 0.1782], ["C", 0.3333, 0.6667, 0.1782], ["C", 0.3333, 0.1667, 0.1782], ["C", 0.5, 0.5, 0.1782], ["C", 0.6667, 0.8333, 0.1782], ["C", 0.5, 1.0, 0.1782], ["C", 0.6667, 0.3333, 0.1782], ["C", 0.8333, 0.6667, 0.1782], ["C", 0.8333, 0.1667, 0.1782], ["Si", 1.0, 0.5, 0.2195], ["Si", 0.1667, 0.8333, 0.2195], ["Si", 0.0, 0.0, 0.2195], ["Si", 0.1667, 0.3333, 0.2195], ["Si", 0.3333, 0.6667, 0.2195], ["Si", 0.3333, 0.1667, 0.2195], ["Si", 0.5, 0.5, 0.2195], ["Si", 0.6667, 0.8333, 0.2195], ["Si", 0.5, 1.0, 0.2195], ["Si", 0.6667, 0.3333, 0.2195], ["Si", 0.8333, 0.6667, 0.2195], ["Si", 0.8333, 0.1667, 0.2195], ["C", 0.1667, 0.6667, 0.2333], ["C", 0.3333, 0.0, 0.2333], ["C", 0.1667, 0.1667, 0.2333], ["C", 0.3333, 0.5, 0.2333], ["C", 0.5, 0.8333, 0.2333], ["C", 0.5, 0.3333, 0.2333], ["C", 0.6667, 0.6667, 0.2333], ["C", 0.8333, 0.0, 0.2333], ["C", 0.6667, 0.1667, 0.2333], ["C", 0.8333, 0.5, 0.2333], ["C", 0.0, 0.8333, 0.2333], ["C", 0.0, 0.3333, 0.2333], ["H", 0.1667, 0.6667, 0.2566], ["H", 0.3333, 0.0, 0.2566], ["H", 0.1667, 0.1667, 0.2566], ["H", 0.3333, 0.5, 0.2566], ["H", 0.5, 0.8333, 0.2566], ["H", 0.5, 0.3333, 0.2566], ["H", 0.6667, 0.6667, 0.2566], ["H", 0.8333, 0.0, 0.2566], ["H", 0.6667, 0.1667, 0.2566], ["H", 0.8333, 0.5, 0.2566], ["H", 0.0, 0.8333, 0.2566], ["H", 0.0, 0.3333, 0.2566], ["O", 0.3052, 0.7407, 0.9174], ["O", 0.7328, 0.8632, 0.7579], ["O", 0.5433, 0.6562, 0.791], ["Hf", 0.7062, 0.6626, 0.7639], ["Ti", 0.1574, 0.1504, 0.6586], ["Ti", 0.5118, 0.3224, 0.6595], ["O", 0.6635, 0.5013, 0.6798], ["O", 0.5619, 0.5231, 0.7341], ["Hf", 0.881, 0.6016, 0.8155], ["Hf", 0.8629, 0.0528, 0.777], ["Ti", 0.7001, 0.9867, 0.6632], ["O", 0.5736, 0.202, 0.7909], ["O", 0.0104, 0.4982, 0.9625], ["O", 0.1662, 0.0212, 0.6885], ["O", 0.4826, 0.171, 0.6803], ["O", 0.3544, 0.0404, 0.8566], ["O", 0.4202, 0.5756, 0.9167], ["O", 0.3336, 0.646, 0.6312], ["O", 0.7574, 0.1005, 0.6942], ["Ti", 0.4037, 0.4816, 0.715], ["Ti", 0.329, 0.506, 0.6549], ["O", 0.4961, 0.8969, 0.7485], ["O", 0.8098, 0.6795, 0.6336], ["Hf", 0.3606, 0.509, 0.8129], ["Hf", 0.2549, 0.567, 0.8898], ["Hf", 0.083, 0.816, 0.7184], ["O", 0.5078, 0.0012, 0.6328], ["O", 0.3397, 0.6668, 0.9668], ["O", 0.6897, 0.9833, 0.8034], ["O", 0.8388, 0.1839, 0.9614], ["O", 0.5044, 0.1278, 0.9108], ["O", 0.1253, 0.744, 0.7558], ["Ti", 0.4184, 0.7998, 0.7161], ["Ti", 0.3256, 0.0681, 0.8965], ["Hf", 0.0969, 0.7156, 0.9264], ["O", 0.1893, 0.3293, 0.6325], ["O", 0.8083, 0.2095, 0.7649], ["O", 0.9276, 0.4695, 0.791], ["Ti", 0.0354, 0.5259, 0.6699], ["Hf", 0.3195, 0.3508, 0.9345], ["O", 0.5128, 0.9985, 0.965], ["O", 0.6318, 0.806, 0.9641], ["O", 0.1473, 0.8148, 0.9646], ["O", 0.2013, 0.8481, 0.6351], ["O", 0.3504, 0.345, 0.6767], ["O", 0.0274, 0.0587, 0.7972], ["O", 0.2938, 0.2151, 0.9025], ["O", 0.8153, 0.2842, 0.9104], ["O", 0.8721, 0.5895, 0.9171], ["Ti", 0.5474, 0.8399, 0.7841], ["O", 0.595, 0.4309, 0.9065], ["O", 0.7608, 0.8552, 0.6786], ["O", 0.2707, 0.3053, 0.7325], ["O", 0.2227, 0.7026, 0.8631], ["O", 0.8098, 0.126, 0.6344], ["O", 0.2705, 0.8361, 0.7025], ["Hf", 0.4532, 0.2067, 0.8242], ["O", 0.6036, 0.9166, 0.915], ["O", 0.4857, 0.6167, 0.6806], ["O", 0.9861, 0.6557, 0.6872], ["O", 0.3235, 0.1989, 0.9631], ["Ti", 0.6758, 0.6914, 0.658], ["O", 0.5046, 0.4915, 0.964], ["O", 0.1638, 0.8987, 0.9055], ["Hf", 0.6478, 0.0989, 0.932], ["O", 0.6453, 0.8153, 0.6316], ["O", 0.8568, 0.6734, 0.7305], ["O", 0.1591, 0.3342, 0.9639], ["Ti", 0.4738, 0.7521, 0.9364], ["O", 0.203, 0.4973, 0.788], ["O", 0.7326, 0.3583, 0.7328], ["O", 0.1896, 0.507, 0.6794], ["O", 0.6427, 0.3308, 0.6323], ["O", 0.3599, 0.6184, 0.7298], ["Hf", 0.6983, 0.5201, 0.9431], ["O", 0.3843, 0.3397, 0.8143], ["O", 0.0555, 0.5187, 0.9066], ["O", 0.7025, 0.492, 0.7874], ["O", 0.8492, 0.566, 0.8561], ["O", 0.5016, 0.5034, 0.632], ["O", 0.0401, 0.4554, 0.7353], ["O", 0.9671, 0.1423, 0.7377], ["Hf", 0.8704, 0.2581, 0.7221], ["O", 0.618, 0.2966, 0.8515], ["O", 0.3358, 0.1674, 0.6339], ["O", 0.0238, 0.0235, 0.6331], ["Hf", 0.097, 0.9247, 0.787], ["O", 0.0627, 0.1935, 0.6856], ["Ti", 0.9983, 0.3643, 0.9323], ["Ti", 0.1229, 0.1423, 0.7196], ["Hf", 0.363, 0.9679, 0.6642], ["O", 0.0898, 0.7585, 0.8151], ["O", 0.2929, 0.0181, 0.8033], ["Hf", 0.7423, 0.4089, 0.8849], ["O", 0.6761, 0.3457, 0.964], ["O", 0.8776, 0.7646, 0.7927], ["O", 0.1476, 0.3563, 0.9114], ["O", 0.097, 0.9781, 0.7439], ["O", 1.0, 0.504, 0.6322], ["O", 0.8335, 0.6909, 0.9669], ["O", 0.3309, 0.5257, 0.8532], ["Hf", 0.2824, 0.8465, 0.8344], ["Ti", 0.7288, 0.333, 0.7737], ["O", 0.3953, 0.7871, 0.8088], ["Ti", 0.098, 0.5557, 0.7675], ["Ti", 0.7972, 0.5126, 0.7053], ["O", 0.8706, 0.3888, 0.687], ["O", 0.5031, 0.8923, 0.6807]]}, "definitions": "The barrier for holes is the channel's valence edge less the insulator's, and that for electrons is the insulator's conduction edge less the channel's. By our own rule, the glass's valence edge passes over one filled level for every 20 anions, which in oxides usually puts it 0.2 to 0.7 eV under the highest, and with nitrogen can put it further. Its conduction edge passes over up to as many empty levels that are spread over fewer than ten atoms.", "run_times": ["r²SCAN and HSE06 on the channel's crystal (8 atoms): 8 s on 16 vCPUs (Intel Xeon).", "melt, quench and vibrations of the glass with PET-MAD, 6 runs (102 atoms): 2,140 to 2,190 s each on 4 vCPUs (AMD EPYC).", "r²SCAN relaxation of the glass in the DFT code, 6 runs (102 atoms): 198 to 529 s each on 16 vCPUs (AMD EPYC, Intel Xeon).", "levels of the glass in the DFT code, once with HSE06 and twice with dielectric-dependent PBE0, 6 runs (102 atoms): 435 to 1,007 s each on 16 vCPUs (AMD EPYC, Intel Xeon).", "melt and quench of the insulator on the channel with PET-MAD, 10 runs (276 atoms): 799 to 1,924 s each on 16 vCPUs (AMD EPYC, Intel Xeon).", "r²SCAN relaxation of the stack in the DFT code, 10 runs (372 atoms): 193 to 363 s each on 16 vCPUs (AMD EPYC, Intel Xeon)."]}